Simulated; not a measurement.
{"formula": "Ag2IrCl2F4", "space_group": "P-1", "property": "magnetic ordering temperature, exchange couplings and magnons", "method": {"name": "r²SCAN fit to collinear orders' energies, with a classical Monte Carlo", "program": "The DFT code and UppASD 6.0.2", "known_error": "On insulators in our tests, it came within a quarter of the measured ordering temperature for 8 of 17, and was mostly too high."}, "notes": ["These values belong to the calculated collinear order, which may well not be the real one, and another order would have others.", "The couplings are from the energies of collinear orders, with the relaxed crystal held. 17 runs were made, in cells of up to 36 atoms. The k-meshes have 32 to 64 points.", "The model leaves out anisotropy, which can hold a collinear order against a small gain.", "The Curie–Weiss temperature is much rougher than an ordering temperature, and can have the wrong sign where couplings compete.", "A coupling's neighbours are the number of such pairs that an atom of its first site has, on average.", "With the same couplings, quantum spins S would have mean-field and Curie–Weiss temperatures (S + 1)/S times as large as these classical ones.", "The values leave out spin–orbit coupling.", "The remaining notes are on the crystal's structure and ground state.", "The magnetic orders were compared without spin–orbit coupling, which is strong on Ir, and can change which is lowest.", "r²SCAN can choose the wrong magnetic order, or give one to a crystal that really has none."], "caution": "Some of these results are doubtful; see the notes after them.", "structure": {"cell": {"a": 5.612, "b": 5.895, "c": 6.222, "alpha": 61.91, "beta": 89.61, "gamma": 64.43}, "sites": [["Ag", "2i", 0.2025, 0.5613, 0.6936], ["Ir", "1a", 0, 0, 0], ["Cl", "2i", 0.2379, 0.0374, 0.6871], ["F", "2i", 0.1265, 0.2193, 0.071], ["F", "2i", 0.3127, 0.6373, 0.2519]], "relaxed_in": "r²SCAN", "starting_structure": "a calculated one from the Alexandria database"}, "values": {"neel_temperature_K": null, "mean_field_temperature_K": null, "curie_weiss_temperature_K": 1.3, "model_keeps_the_order": false, "magnon_bandwidth_meV": null, "mean_spins_with_what_they_induce_μB": {"Ir": 1.0}, "chief_couplings": [{"pair": "Ir–Ir", "distance_Å": 5.61, "neighbours": 2, "spins": "parallel", "J_meV": 0.26}, {"pair": "Ir–Ir", "distance_Å": 5.9, "neighbours": 2, "spins": "opposed", "J_meV": -0.16}, {"pair": "Ir–Ir", "distance_Å": 6.14, "neighbours": 2, "spins": "opposed", "J_meV": 0.03}, {"pair": "Ir–Ir", "distance_Å": 6.22, "neighbours": 2, "spins": "parallel", "J_meV": -0.01}, {"pair": "Ir–Ir", "distance_Å": 6.24, "neighbours": 2, "spins": "opposed", "J_meV": 0.0}, {"pair": "Ir–Ir", "distance_Å": 6.51, "neighbours": 2, "spins": "opposed", "J_meV": 0.02}, {"pair": "Ir–Ir", "distance_Å": 8.35, "neighbours": 2, "spins": "parallel", "J_meV": 0.02}]}, "ground_state": {"method": "r²SCAN", "program": "dft", "energy_above_hull_meV_per_atom": 0, "magnetic_order": "antiferromagnetic", "kind_of_order_is_decided_in_this_method": false}, "notes_on_the_results": {"notes": ["They are fitted to E = −Σ J e·e over pairs of unit vectors, so a positive J favours parallel spins. There are 7 couplings, out to 8.4 Å, which take in those of longer bonds. The fit misses the energies by 0.00 meV per spin, where those energies span 0.92 meV per spin.", "All of one atom's couplings add up to: Ir +0.74 meV. In such a sum each counts as positive where it favours this order. In the model, parallel spins lie 0.20 meV per spin above this order, with the structure held.", "Cooled in UppASD, the model ends in another collinear order, 0.04 meV per spin below this order. That gain is 9.5% of the cooled state's energy. In that state the Ir–Ir pairs at 6.51 Å that are opposed in this order have a mean cosine of +1.00, and the Ir–Ir pairs at 8.35 Å that are parallel in this order have a mean cosine of −1.00.", "In a classical Monte Carlo (UppASD) the cooled state orders at 1.7 K, against 3.2 K in mean field. Since that state isn't the collinear order that was calculated, neither of its temperatures is given as a value. In one direction the order has next to no stiffness, so the Monte Carlo's figure depends much on the shape of the sample that was simulated, and isn't given as a value.", "The remaining notes are on the crystal's structure and ground state.", "The crystal's relaxation began in space group C2/m with 9 atoms in the primitive cell, and didn't keep that symmetry.", "The magnetic order is undecided, since the lowest states are too close to rank with confidence.", "Without a U, the gap in r²SCAN of a compound with moments on an open d shell can be several times too narrow."]}, "run_times": {"this_property": ["r²SCAN single point, 17 runs (spin-polarised): from 20 s (18 atoms, 64 k-points) to 85 s (36 atoms, 36 k-points) on 16 vCPUs, summing to 12 min.", "UppASD, classical Heisenberg Monte Carlo temperature scan with the model's ground state (2 spins and 14 couplings per cell, supercells of some thousands of spins): 33 s on 16 vCPUs (AMD EPYC).", "Together these used 3.5 vCPU-hours."]}}